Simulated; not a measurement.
{"property": "binding of a point defect to a dislocation", "host": "Si", "host_structure": "diamond-cubic", "dislocation": "90° Shockley partial", "burgers_vector": "1/6⟨112⟩, 2.22 Å long", "line": "⟨110⟩", "glide_plane": "{111}", "form": "glide set, with the double-period reconstruction", "defect": "Hf in place of Si", "series": ["Substitutes for Si, and its vacancy, at the 90° Shockley partial (double period) in Si, by defect", "Hf in place of Si at the dislocations of Si, by dislocation", "Substitutional Hf at the 90° Shockley partial (double period) in diamond-cubic elements, by host"], "definition": "The defect's energy in the perfect crystal less that at its best place found at the core, each over the same cell without it, so that a positive value means attraction. The defect is defined by the atoms added and removed, and may take any shape. The main value has the Fermi level at the middle of each method's own gap, and on each side the charge that HSE06 makes stable there, among those found. The cores' own bands keep their filling.", "cell": "A periodic cell of 576 atoms, 15.4 Å long along the line, has two straight dislocations of opposite sign, joined by a ribbon of intrinsic stacking fault. Each lies 19 Å from the nearest other, and the cell was strained to cancel its mean stress, except along the line. One dislocation takes the defect.", "method": "Plane-wave PAW DFT in our DFT code, at 0 K, with no vibrations or spin–orbit coupling. Every run has a cutoff of 330 eV (the middle of its fade, and below the program's default for many elements) and Gaussian smearing of 0.01 eV. r²SCAN relaxed the structures, at its own lattice. The values in HSE06 and a dielectric-dependent r²SCAN hybrid (8.5% exact exchange, which is 1/ε∞ in r²SCAN) are single points on those. Each supercell's energy follows our DFT code's search for lower electronic states, magnetic ones included. The reference is a perfect supercell of 576 atoms with the same length along the line. Forces are under 0.02 eV/Å, at the k-point (¼, ¼, ¼). Charged cells have Kumagai and Oba's correction, with r²SCAN's static permittivity (a mean of 11.7), and the two cells are aligned by the potential at the atoms farthest from the cores. A charge counts only where our own test finds its carriers bound to the defect, and not spread through the cell or along a core. A carrier that only a hybrid's own relaxation would trap is missed.", "search": "At the core the learned potential PET-MAD made 79 relaxations, from unlike sites and from random leaps. At each charge of the main search another learned potential relaxed 59 starts. DFT relaxed 23 structures: the lowest of those and some sites picked for their strain or bonding, and at other charges its own lowest and some with a bond opened. The perfect crystal was searched likewise, with 11 in DFT.", "known_errors": "This kind of calculation missed its small check against measurements. In Si, r²SCAN binds neutral O 44% and neutral B 90% more strongly than measured, and neutral Au 53% more weakly, though measurements average over sites. A weaker check of sites, mostly against images of nitride alloys, passed with 9 of 10: in eight cases in GaN, AlN and diamond (four from one experiment) r²SCAN puts the solute on the observed side of the core, as its size alone would, and in GaN it picks the dislocation that gathers more Al, but not the one that gathers more Mg. Binding energies in other hosts, and the charge levels, are unchecked. In 15 repeats, a cell with 1.8 times the atoms changed r²SCAN's binding by 0.025 eV (3%) on average, and by up to 0.08 eV (20%) for a charged dopant in GaAs. In 5, a longer line changed it by 0.016 eV (1%) on average. In 29 random cases, two searches from different seeds, one twice as wide and neither with exchanges of atoms, gave main values within 0.05 eV in 25. For a vacancy and an interstitial in SiC they differed by 0.6 and 0.7 eV (19 and 66%). In 6 cases the energy at some charge differed by over 0.1 eV, so the other charges and the levels are less sure. On 67 bindings in 14 semiconductors, r²SCAN in VASP differed by 0.024 eV (2%) on average, and at most by 0.18 eV (43%), for Cu in InP. That leaves out five in which VASP ended in another spin state, and those in which it gave no value. In 58 tests of r²SCAN, PBEsol and RPBE on small cells, these settings gave forces within 0.5% of those at 600 eV with the default cores.", "charge": {"at_the_core": 0, "in_the_perfect_crystal": 0}, "binding_energy_eV": {"r²SCAN": 1.18, "HSE06": 1.19, "dielectric-dependent r²SCAN hybrid": 1.17}, "agreement": "All find attraction. They span 0.02 eV, or 2% of their mean size.", "by_charge": {"+2": {"r²SCAN at the core": "9 Si at 2.47–3.01 Å, 0.0 μB, but not stable while the clean core is neutral, so the core itself may hold these carriers", "r²SCAN in the perfect crystal": "9 Si at 2.57–3.16 Å, 0.0 μB, and metastable, as freeing carriers to a band gains 0.43 eV"}, "+1": {"r²SCAN at the core": "leaves holes in a band", "r²SCAN in the perfect crystal": "9 Si at 2.56–3.13 Å, 1.0 μB, and metastable, as freeing carriers to a band gains 0.43 eV"}, "0": {"r²SCAN at the core": "7 Si at 2.51–2.96 Å, 0.0 μB", "r²SCAN in the perfect crystal": "4 Si at 2.58–2.59 Å, 0.0 μB", "binding_eV": {"r²SCAN": 1.18, "HSE06": 1.19}}, "−1": {"r²SCAN at the core": "6 Si at 2.58–3.16 Å, 1.0 μB", "r²SCAN in the perfect crystal": "not calculated"}, "−2": {"r²SCAN at the core": "6 Si at 2.56–3.12 Å, 0.0 μB, but not stable while the clean core is neutral, so the core itself may hold these carriers", "r²SCAN in the perfect crystal": "leaves electrons in a band"}}, "charge_levels": {"about": "Transitions between the charges that count, in eV above the perfect crystal's valence edge, so with no shallow, hydrogen-like ones. HSE06 has only the charges that r²SCAN makes stable in or near its gap, at the core or in the crystal. The core's are given only within the window in which the clean core stays neutral, as judged by the clean array's bands and by opening a bond to trap two carriers.", "r²SCAN": {"crystal's_gap": 0.77, "in_the_perfect_crystal": "none found", "window": [0.07, 0.59], "at_the_core": {"0/−1": 0.54}, "binding_eV_with_the_Fermi_level_at_the_window's_ends": [1.18, 1.23]}, "HSE06": {"crystal's_gap": 1.15, "in_the_perfect_crystal": "none found", "window": [0.09, 0.97], "at_the_core": {"0/−1": 0.79}, "binding_eV_with_the_Fermi_level_at_the_window's_ends": [1.19, 1.37]}}, "by_place": {"about": "r²SCAN's binding at each unlike place that it relaxed, with the charge 0 there and in the perfect crystal.", "columns": ["x from the core's middle (Å)", "y", "the clean site's volume (% over the crystal's)", "nearest atoms", "binding (eV)"], "rows": [[-1.2, -0.8, 0.8, "7 Si at 2.51–2.96 Å", 1.18], [1.1, -0.5, 0.8, "6 Si at 2.58–2.92 Å", 1.17], [-0.1, 0.4, 2.3, "5 Si at 2.50–2.86 Å", 1.16], [0.0, -0.1, 2.2, "7 Si at 2.67–3.25 Å", 1.04], [1.2, -0.7, 0.0, "6 Si at 2.53–3.01 Å", 1.03], [1.3, 1.0, 2.3, "7 Si at 2.54–3.07 Å", 0.93], [0.0, 2.7, 6.6, "4 Si at 2.57–2.64 Å", 0.74], [-11.0, -8.9, 0.1, "4 Si at 2.58–2.59 Å", 0.01, "between the dislocations"], [-2.2, -2.9, -5.9, "6 Si at 2.49–2.91 Å", -0.16]]}, "structures_in_r²SCAN": {"about": "Of the main states. Atoms are given in Å from the guest, with z along the line, and at the core y normal to {111}. The crystal's nearest neighbours are 2.36 Å apart. A Löwdin charge depends on its basis, and suits only a comparison of the two places.", "clean_core": {"period_ang": 7.7, "in_7.70_ang_of_line": {"rings_of_3_4_5_or_7_atoms": {"5": 4, "7": 8}, "atoms_without_their_four_usual_neighbours": {}}, "shortest_and_longest_bonds_ang": {"Si–Si": [2.31, 2.46]}, "least_and_greatest_bond_angle_deg": [94, 134]}, "at_the_core": {"ang_from_the_core's_middle": 1.5, "side": "the extra half-plane's (compressed)", "clean_site's_Voronoi_volume_percent_over_the_crystal's": 0.8, "clean_site's_neighbours": {"Si": 4}, "electron's_potential_energy_at_the_clean_site_over_the_far_atoms'_eV": -0.13, "nearest_atoms": "7 Si at 2.51–2.96 Å", "ang_off_its_site": 0.79, "host_atoms_that_moved_over_0.3_bonds": 0, "Lowdin_charge_e": 0.53, "moment_added_to_the_cell_muB": 0.0, "atoms": ["Hf 0.00 0.00 0.00", "Si -1.72 0.47 1.78", "Si 1.46 -2.08 -0.29", "Si 0.77 1.38 -2.03", "Si 1.71 1.11 1.82", "Si -1.56 0.53 -2.27", "Si -0.82 -2.75 -0.30", "Si -2.65 1.29 -0.30", "Si -1.92 -1.88 1.63", "Si -1.84 -1.84 -2.22", "Si 2.35 -2.81 1.70", "Si 1.34 3.50 1.64", "Si 1.92 0.30 -3.69"]}, "in_the_perfect_crystal": {"nearest_atoms": "4 Si at 2.58–2.59 Å", "ang_off_its_site": 0.01, "host_atoms_that_moved_over_0.3_bonds": 0, "Lowdin_charge_e": 0.87, "moment_added_to_the_cell_muB": 0.0, "relaxation_volume_from_the_cell's_pressure_ang3": 14.7, "atoms": ["Hf 0.00 0.00 0.00", "Si 1.23 -0.87 2.10", "Si 1.23 -0.87 -2.10", "Si -2.43 -0.87 0.00", "Si 0.01 2.59 0.00", "Si 0.00 0.00 3.89", "Si 0.00 0.00 -3.89", "Si -3.38 0.00 1.96", "Si -1.12 3.19 1.96", "Si -3.38 0.00 -1.96", "Si -1.12 3.19 -1.96", "Si 2.27 3.19 0.00", "Si -2.25 -3.20 0.00", "Si 3.40 0.00 1.95", "Si 3.40 0.00 -1.95", "Si 1.14 -3.20 1.95", "Si 1.14 -3.20 -1.95"]}}, "run_times": ["r²SCAN relaxation of the host alone in the dipole's cell, with a search for lower electronic states, in our DFT code (576 atoms): 339 s on 32 vCPUs (AMD EPYC).", "a search of a defect's sites and shapes, with the learned potential PET-MAD, 2 runs (576 atoms): 361 s each on 16 vCPUs (Intel Xeon).", "r²SCAN relaxation of the defect in the dipole's cell, with a search for lower electronic states, in our DFT code, 23 runs (576 atoms): 41 to 105 s each on one H100.", "relaxations with a learned potential, and not DFT, 9 runs (576 atoms): 5 to 21 s each on one shared H100.", "r²SCAN relaxation of the host after the guest has left, in the dipole's cell, with a search for lower electronic states, in our DFT code, 2 runs (576 atoms): 29 to 30 s each on one H100.", "HSE06 single point of the defect in the dipole's cell, with a search for lower electronic states, in our DFT code, 4 runs (576 atoms): 54 to 56 s each on one H100.", "HSE06 single point of the host alone in the dipole's cell, with a search for lower electronic states, in our DFT code (576 atoms): 44 s on one H200.", "r²SCAN relaxation of carriers that the clean core traps, in the dipole's cell, with a search for lower electronic states, in our DFT code, 2 runs (576 atoms): 328 to 339 s each on 32 vCPUs (AMD EPYC).", "dielectric-dependent r²SCAN hybrid single point of the defect in the dipole's cell, with a search for lower electronic states, in our DFT code (576 atoms): 74 s on one H100.", "dielectric-dependent r²SCAN hybrid single point of the host alone in the dipole's cell, with a search for lower electronic states, in our DFT code (576 atoms): 54 s on one H200.", "r²SCAN relaxation of the host alone in the perfect supercell, with a search for lower electronic states, in our DFT code (576 atoms): 321 s on 32 vCPUs (AMD EPYC).", "r²SCAN relaxation of the defect in the perfect supercell, with a search for lower electronic states, in our DFT code, 11 runs (576 atoms): 37 to 54 s each on one H100.", "HSE06 single point of the defect in the perfect supercell, with a search for lower electronic states, in our DFT code, 2 runs (576 atoms): 53 to 64 s each on one H100.", "HSE06 single point of the host alone in the perfect supercell, with a search for lower electronic states, in our DFT code (576 atoms): 47 s on one H100.", "dielectric-dependent r²SCAN hybrid single point of the defect in the perfect supercell, with a search for lower electronic states, in our DFT code (576 atoms): 70 s on one H100.", "dielectric-dependent r²SCAN hybrid single point of the host alone in the perfect supercell, with a search for lower electronic states, in our DFT code (576 atoms): 56 s on one H200."]}